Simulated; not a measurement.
{"formula": "Ba3Pt4As4", "space_group": "Immm", "property": "plasma frequency and Fermi velocity", "method": {"name": "r²SCAN", "program": "The DFT code and BoltzTraP2 26.3.1", "known_error": "In our tests on 28 metals, its plasma frequencies missed the measured ones by 13% in the median and were mostly too high, most of all in the magnets Fe and FeSn, at 1.7 and 2.6 times the measured."}, "notes": ["BoltzTraP2 interpolated the bands from 963 irreducible k-points. The sums over the Fermi surface are at 300 K, without spin–orbit coupling. The plasma frequency is Drude's, unscreened. All electrons are taken to have one mean free path λ, which isn't calculated. Correlations that make electrons heavier are left out."], "values": {"plasma_frequency_eV": 3.27, "rms_fermi_velocity_1e5_m_per_s": 5.29, "resistivity_times_mean_free_path_1e-16_ohm_m2": 27.2, "lowest_plasma_frequency_eV": 2.1, "highest_plasma_frequency_eV": 4.18, "resistivity_times_mean_free_path_along_best_axis_1e-16_ohm_m2": 18.9, "resistivity_times_mean_free_path_along_worst_axis_1e-16_ohm_m2": 62.7}, "structure": {"cell": {"a": 4.503, "b": 4.713, "c": 24.794}, "sites": [["Ba", "2a", 0, 0, 0], ["Ba", "4j", 0.5, 0, 0.1483], ["Pt", "4i", 0, 0, 0.4441], ["Pt", "4j", 0.5, 0, 0.2941], ["As", "4i", 0, 0, 0.2487], ["As", "4j", 0.5, 0, 0.4007]], "relaxed_in": "r²SCAN", "starting_structure": "a calculated one from the Alexandria database"}, "ground_state": {"method": "r²SCAN", "program": "dft", "energy_above_hull_meV_per_atom": 56, "magnetic_order": "none"}, "notes_on_the_results": {"notes": ["The plasma frequency is 4.18 eV along a, 3.20 along b and 2.10 along c, with a root mean square of 3.27. On their own k-mesh, these sums have 0.35 states per eV and atom at the Fermi level.", "The resistivity times λ is 18.9 × 10⁻¹⁶ Ω m² along a, 24.0 along b and 62.7 along c, with a harmonic mean of 27.2."]}, "run_times": {"this_property": ["r²SCAN single point with band energies, 7 runs (11 atoms, 200 k-points): from 13 s (bands at 66 k-points) to 57 s (bands at 963 k-points) on 16 vCPUs (AMD EPYC), summing to 3.1 min.", "BoltzTraP2, band interpolation and Boltzmann transport, 4 runs (11 atoms, 6 bands): from 3 s (66 irreducible k-points) to 7 s (963 irreducible k-points) on 4 vCPUs (AMD EPYC), summing to 19 s.", "Together these used 52 vCPU-minutes."]}}